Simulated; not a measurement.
{"formula": "HoCo2Ge2", "space_group": "I4/mmm", "property": "electric field gradients and quadrupole couplings", "method": {"name": "r²SCAN", "program": "our DFT code", "known_error": "In our tests on 74 crystals, none a known magnet or with a U, 83 quadrupole couplings lay typically 10% from the measured ones, but small ones can be far off, and in four salts with nearly degenerate d orbitals Fe's Mössbauer splittings were mostly 1.6 to 3 times too large."}, "notes": ["The gradients are for atoms at rest. Vzz is the tensor's principal value of largest size. A coupling is the size of eQVzz/h, for the isotope's tabulated quadrupole moment Q (Stone, IAEA, INDC(NDS)-0833, 2021).", "The gradients are those of the magnetic state, whose order, uneven filling of the orbitals or slight distortion can give a site a gradient or an asymmetry that the structure's symmetry forbids. Where it makes a site's atoms differ, the largest is given. An NQR line leaves out the hyperfine field of that order, which would split it.", "In our tests on five metals of lanthanides with 4f in the core, each relaxed in both codes, our DFT code's and VASP's gradients at atoms other than the lanthanide and Pt differed by up to a quarter, and small ones and their asymmetries by more.", "Any hyperfine field from the 4f moments of Ho is left out.", "The remaining notes are on the crystal's structure and ground state.", "Ho is calculated as trivalent, with its 4f electrons held in the core, so their moment and levels are left out. Its PAW file is pslibrary's, regenerated with an added f projector that was set by agreement with VASP.", "r²SCAN can give a metal moments that are too large, or that the real one lacks, and can choose the wrong order."], "caution": "Some of these results are doubtful; see the notes after them.", "values": {"sites": {"Ho": {"Vzz_1e21_V_per_m2": null}, "Co": {"Vzz_1e21_V_per_m2": 2.13, "asymmetry": 0.92, "Vzz_axis": "at right angles to c", "isotope": "59Co", "quadrupole_coupling_size_MHz": 21.7, "highest_NQR_line_MHz": 4.22}, "Ge": {"Vzz_1e21_V_per_m2": 7.66, "asymmetry": 0.07, "isotope": "73Ge", "quadrupole_coupling_size_MHz": 36.3, "highest_NQR_line_MHz": 6.05}}}, "structure": {"cell": {"a": 3.984, "c": 9.814}, "sites": [["Ho", "2a", 0, 0, 0], ["Co", "4d", 0, 0.5, 0.25], ["Ge", "4e", 0, 0, 0.3703]], "relaxed_in": "r²SCAN", "starting_structure": "a calculated one from the Materials Project"}, "ground_state": {"method": "r²SCAN", "program": "our DFT code", "energy_above_hull_meV_per_atom": 0, "magnetic_order_without_4f_moments": "antiferromagnetic"}, "notes_on_the_results": {"notes": ["In 10²¹ V/m², Vzz comes out as −6.43 (asymmetry 0.33) at Ho. That isn't given as a value, since the 4f electrons are frozen as a round shell, which leaves out their own gradient.", "By Löwdin's projections, Co's d orbitals hold 7.96 electrons, and dxy + dx²−y² − (dxz + dyz)/2 − dz² is +0.12, with z along the axis of Vzz. These counts move charge from anions to cations, so they compare only between sites with like neighbours, and to about 0.03 electron. A positive imbalance makes Vzz more positive, but uneven p orbitals, which aren't counted, often outweigh it.", "At Ge, a coarser mesh of k-points may change the gradient by up to a quarter, or by 0.04 × 10²¹ V/m² where it is small.", "Where the asymmetry is near 1, Vzz's sign and axis say little.", "The remaining notes are on the crystal's structure and ground state.", "In its magnetic order, a distortion strains the crystal by up to 1.1%, which is averaged out in the structure that is given."]}, "run_times": {"this_property": ["Our DFT code, r²SCAN single point with electric field gradients, 2 runs (10 atoms, spin-polarised): 1.7 min (1,344 k-points) and 2.5 min (2,640 k-points) on 16 vCPUs (AMD EPYC).", "Our DFT code, r²SCAN single point (10 atoms, 600 k-points, spin-polarised): 59 s on 16 vCPUs (AMD EPYC).", "Together these used 82 vCPU-minutes."]}}